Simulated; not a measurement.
{"formula": "Na3In2CrO6", "space_group": "C2/m", "property": "altermagnetism and spin splitting", "method": {"name": "r²SCAN+U (U = 1 eV on Cr)", "program": "dft", "known_error": "Its classing of a given order agreed with a second analysis for all 137 antiferromagnets in our tests, so it is as sure as the calculated order and structure."}, "notes": ["These values belong to the calculated collinear order, which may well not be the real one, and another order would have others.", "The remaining notes are on the crystal's structure and ground state.", "In our tests on oxides, the gap in r²SCAN with a U missed measured ones by 0.5 eV on average, and was about as often too wide as too narrow.", "r²SCAN+U can choose the wrong magnetic order, or give one to a crystal that really has none."], "structure": {"cell": {"a": 5.478, "b": 9.486, "c": 5.693, "beta": 108.73}, "sites": [["Na", "2a", 0, 0, 0], ["Na", "4g", 0, 0.3363, 0], ["In", "4h", 0, 0.1668, 0.5], ["Cr", "2d", 0, 0.5, 0.5], ["O", "4i", 0.2554, 0, 0.7062], ["O", "8j", 0.2262, 0.3432, 0.7089]], "relaxed_in": "r²SCAN+U (U = 1 eV on Cr)", "starting_structure": "a calculated one from the Alexandria database"}, "values": {"is_altermagnet": false, "largest_spin_moment_within_a_sphere_μB": 2.51}, "ground_state": {"method": "r²SCAN+U", "program": "dft", "energy_above_hull_meV_per_atom": 27, "magnetic_order": "antiferromagnetic"}, "notes_on_the_results": {"notes": ["In the calculated order, spins are opposed in 2/3 of the Cr–Cr pairs at 5.48 Å and in none at 5.69 Å. The real crystal's pattern can be another.", "It isn't an altermagnet, since a translation takes one spin's atoms to the other's, which makes the two spins' bands the same at every k-point. None of the orders that were searched is one."]}}